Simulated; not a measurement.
{"formula": "Hf4AuGaC2", "space_group": "P-6m2", "property": "optical response and colour of a metal", "method": {"name": "r²SCAN", "program": "dft", "known_error": "In our tests on 21 metals, its reflectance near 633 nm missed the measured one by 4 percentage points in the median, but by 19 to 28 in copper, TiN and AuAl₂, and in an earlier test by 38 in VN."}, "notes": ["The spectrum is that of independent particles, without local fields or spin–orbit coupling. The free electrons' damping isn't calculated, but taken as 0.1 eV. The transitions between bands are smeared by 0.1 eV, and their lifetimes, which would smooth peaks and dips, are left out.", "A reflectance is a flat surface's at normal incidence, and the colour is that of its mirror reflection in daylight. They and ε are means over polarisations. The film is free-standing and has that mean ε, and the sunlight is AM1.5G. The sphere is far smaller than the wavelength, and a value for a range is a mean over photon energy.", "The lowest plasmon is taken as the first energy at which ε₁ rises through zero with an ε₂ under 2, or under 5 if that zero is sharp. The strongest peak of energy loss can lie far higher. Over 8 eV ε₁ often grazes zero, so the plasmon can be many eV wide, and another zero could have counted. Its energy hasn't been tested against measurement."], "values": {"unscreened_plasma_energy_of_free_electrons_eV": 4.16, "least_unscreened_plasma_energy_over_polarisations_eV": 2.43, "polarisation_of_plasmon_and_onset": "across c", "lowest_plasmon_eV": 15.53, "interband_onset_eV": null, "reflectance_percent": {"450 nm": 39, "550 nm": 46, "633 nm": 45, "650 nm": 46}, "permittivity_at_633_nm": {"ε1": 2.0, "ε2": 13}, "interband_ε2": {"0.5 eV": 30, "0.75 eV": 36, "1 eV": 32, "1.25 eV": 21, "1.5 eV": 21, "2 eV": 13, "3 eV": 12, "5 eV": 8.1}, "colour_CIELAB": {"L*": 73, "a*": -4, "b*": 7, "C*": 8}, "sunlight_absorbed_by_an_opaque_piece_percent": 47, "daylight_through_a_10_nm_film_percent": 31, "width_of_hyperbolic_range_eV": 0.0, "absorption_of_a_small_sphere_in_water_um2_per_um3": {"400 to 700 nm": 17, "700 to 1350 nm": 6.4}, "mean_interband_ε2_from_800_to_2500_nm": 28}, "structure": {"cell": {"a": 3.279, "c": 13.985}, "sites": [["Hf", "2g", 0, 0, 0.3408], ["Hf", "2h", "1/3", "2/3", 0.1598], ["Au", "1a", 0, 0, 0], ["Ga", "1d", "1/3", "2/3", 0.5], ["C", "2i", "2/3", "1/3", 0.2519]], "relaxed_in": "r²SCAN", "starting_structure": "a calculated one from the Open Quantum Materials Database"}, "ground_state": {"method": "r²SCAN", "program": "dft", "energy_above_hull_meV_per_atom": 51, "magnetic_order": "none"}, "notes_on_the_results": {"notes": ["The free electrons' plasma energy is 4.16 eV (4.8 across c and 2.4 along c). The plasmon is given for light polarised across c, where the crystal conducts best. That polarisation's ε₁ first rises through zero at 1.99 eV, but with an ε₂ of 13 that is too damped to count as a plasmon. The lowest zero that is sharp, or has little loss, is the plasmon at 15.53 eV.", "For light polarised across c, the ε₂ of the transitions between bands is already over 1 at 0.3 eV, the lowest energy that is looked at, so no onset is given. A clear window, in which it stays under 1 just above the plasmon, is looked for only where the plasmon lies under 5 eV.", "At 633 nm, by axis, ε is −0.34 + 13i across c and 6.8 + 12i along c. Depending on the polarisation, it reflects 48% across c and 39% along c, a contrast of 8 points by the unrounded values.", "Between 0.5 and 5 eV, a small sphere of it in water absorbs with its most prominent peak at 2.56 eV, where its cross-section for each volume is 22 μm² per μm³ and ε is 0.07 + 11i for the polarisation that absorbs most. By 5 eV that cross-section has risen further, to 49. The sphere's plasmon needs ε₁ near −3.5 and a small ε₂.", "From 4.89 eV to 6.72 eV, ε₁ is negative for one polarisation and positive for another, and that is the widest of several such stretches. But to count as hyperbolic it has to be larger in size than ε₂ in both, and no such range is 0.05 eV wide. Within that stretch it comes nearest at 6.04 eV, where ε is −1.0 + 6.5i across c and 3.8 + 10i along c."]}, "run_times": {"this_property": ["r²SCAN single point with independent-particle optics (8 atoms, 676 k-points, 133 bands, k·p interpolation between the k-points): 1.9 min on 4 vCPUs (AMD EPYC)."]}}